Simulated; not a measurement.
{"formula": "BaMg2CoH8", "space_group": "P-3m1", "property": "relaxed structure and formation energy", "method": {"name": "r²SCAN", "program": "dft", "known_error": "On compounds other than oxides and halides in our tests, it missed measured formation enthalpies by 0.06 eV per atom and volumes by 1.6% on average. Its competing phases and elements may have used any of our builds. Put on one zero, their energies agreed within 0.13 meV per atom in nine of ten, but about one magnetic run in fifty ended in another state."}, "notes": ["A learned potential took the relaxation's first steps, and DFT finished it. No distortion of lower symmetry was looked for, except any that an order of spins or orbitals brings, so the crystal may be unstable against one.", "The hull is built from a list of measured and predicted phases of these elements, in the same method. Most of those were relaxed by a learned potential and then loosely by DFT, which in a few left the potential's cell as it was.", "In our tests the cohesive energies of 22 transition metals missed by 0.4 eV per atom on average, and a compound carries its elements' errors in proportion.", "The states at the Fermi level are averaged over about 0.1 eV.", "The formation energy leaves out zero-point energy, which matters with so much hydrogen.", "A label such as H1 counts that element's sites, in the structure's order.", "Our list of phases has no other structure of this formula, so none was compared."], "structure": {"cell": {"a": 4.482, "c": 7.049}, "sites": [["Ba", "1a", 0, 0, 0], ["Mg", "2d", "1/3", "2/3", 0.382], ["Co", "1b", 0, 0, 0.5], ["H", "2d", "1/3", "2/3", 0.1159], ["H", "6i", 0.1603, 0.8397, 0.6321]], "relaxed_in": "r²SCAN", "before_relaxation": {"source": "a calculated one, made by putting other elements into a structure from the Materials Project or the Crystallography Open Database and relaxing it with the learned potential PET-OMat", "space_group": "P-3m1", "cell": {"a": 4.505, "c": 7.058}, "sites": [["Ba", "1a", 0, 0, 0], ["Mg", "2d", "1/3", "2/3", 0.3834], ["Co", "1b", 0, 0, 0.5], ["H", "2d", "1/3", "2/3", 0.1152], ["H", "6i", 0.1608, 0.8392, 0.6347]]}}, "values": {"formation_energy_eV_per_atom": -0.401, "energy_above_hull_meV_per_atom": 0, "cohesive_energy_eV_per_atom": 2.81, "band_gap_eV": 0.0, "states_at_fermi_level_per_eV_per_atom": 0.14, "unenhanced_sommerfeld_coefficient_mJ_per_K2_per_mol_of_atoms": 0.33, "density_g_per_cm3": 3.42, "volume_Å3_per_atom": 10.22, "magnetic_order": "none", "dimensions_of_bonding": 3, "is_polar": false, "nearest_neighbours_Å": {"Co–H": 1.55, "Mg–H": 1.88, "Ba–H": 2.71}, "neighbours": {"Ba": "12 H (6 at 2.71 and 6 at 2.88 Å) [distorted BaH₁₂ icosahedron]", "Mg": "10 H (1 at 1.88, 3 at 2.22 and 6 at 2.24 Å)", "Co": "6 H at 1.55 Å [CoH₆ octahedron]", "H1": "1 Mg at 1.88 Å and 3 Ba at 2.71 Å", "H2": "1 Co at 1.55 Å, 3 Mg (1 at 2.22 and 2 at 2.24 Å) and 1 Ba at 2.88 Å"}, "shortest_distances_of_other_pairs_Å": {"Mg–Co": 2.72, "Mg–Mg": 3.08, "Ba–Co": 3.52, "Ba–Mg": 3.73}, "lowest_mixture_of_other_formulas": [{"formula": "Ba3Co2H12", "space_group": "P-3m1", "share_of_atoms": 0.341, "formation_energy_eV_per_atom": -0.496, "structure_is_by_analogy": true}, {"formula": "Mg2CoH5", "space_group": "P4/nmm", "share_of_atoms": 0.333, "formation_energy_eV_per_atom": -0.299, "structure_is_from": "the Materials Project"}, {"formula": "Ba2Mg7H18", "space_group": "P-1", "share_of_atoms": 0.312, "formation_energy_eV_per_atom": -0.39, "structure_is_by_analogy": true}, {"formula": "Mg3Co2H12", "space_group": "P-4m2", "share_of_atoms": 0.013, "formation_energy_eV_per_atom": -0.256, "structure_is_from": "our own calculations"}], "energy_above_that_mixture_meV_per_atom": -7}, "notes_on_the_results": {"notes": ["Through its 12 H, Ba shares faces with 6 Mg and 2 Co, edges with 6 Ba, and corners with 6 Mg. Through its 10 H, Mg shares faces with 3 Ba, 3 Mg and 3 Co, and corners with 3 Ba and 6 Mg. Through its 6 H, Co shares faces with 2 Ba and 6 Mg.", "The formation energy is relative to bcc Ba, hcp Mg, ferromagnetic fcc Co (lower in r²SCAN than its usual form) and H₂ molecules.", "The relaxed crystal is itself among the listed phases, one from OQMD.", "No moments survive from a start with parallel spins.", "Its Fermi level lies about 0.8 eV above a gap of about 2.1 eV, with 1 electron between them for every 12 atoms."]}, "run_times": {"relaxation_and_ground_state": ["r²SCAN single point, 4 runs (12 atoms): from 3 s (288 k-points, light settings) to 6 s (847 k-points) on 4 vCPUs (AMD EPYC), summing to 19 s.", "r²SCAN relaxation (12 atoms, 450 k-points, 5 steps): 5 s on 16 vCPUs (AMD EPYC).", "r²SCAN single point with band energies (12 atoms, 450 k-points, bands at 254 k-points): 9 s on 16 vCPUs (Intel Xeon).", "Together these used 5.0 vCPU-minutes."]}}